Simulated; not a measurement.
{"formula": "Sc12Mg3Hf", "space_group": "P4/mmm", "property": "magnetic ground state among collinear orders", "method": {"name": "r²SCAN", "program": "dft", "known_error": "On metals with no moment on V to Ni or in an f shell in our tests, it told rightly whether a magnet has a net moment or is an antiferromagnet in 4 of 7, gave moments to 7 of 18 that have no magnetic order, and made weak magnets' moments several times too large. Its competing phases and elements may have used any of our builds. Put on one zero, their energies agreed within 0.13 meV per atom in nine of ten, but about one magnetic run in fifty ended in another state."}, "notes": ["The moments are spins alone, and a site's is that within a sphere whose radius is about 0.4 of its atom's shortest bond.", "A label such as Sc1 counts that element's sites, in the structure's order.", "The values with spin–orbit coupling rest on a further run, with no atom moved and the spins started along c. All the others leave it out.", "r²SCAN can give a metal moments that are too large, or that the real one lacks, and can choose the wrong order."], "caution": "Some of these results are doubtful; see the notes after them.", "structure": {"cell": {"a": 4.61, "c": 18.357}, "sites": [["Sc", "1a", 0, 0, 0], ["Sc", "1b", 0, 0, 0.5], ["Sc", "2g", 0, 0, 0.2478], ["Sc", "4i", 0, 0.5, 0.126], ["Sc", "4i", 0, 0.5, 0.3792], ["Mg", "1c", 0.5, 0.5, 0], ["Mg", "2h", 0.5, 0.5, 0.251], ["Hf", "1d", 0.5, 0.5, 0.5]], "relaxed_in": "r²SCAN", "starting_structure": "a calculated one from the Alexandria database"}, "values": {"magnetic_order": "antiferromagnetic", "kind_of_order_is_decided_in_this_method": false, "net_moment_μB_per_formula_unit": 0.0, "site_moments_μB": {"Sc1": [0.43, -0.43], "Sc3": [0.53, -0.53], "Sc4": [0.51, -0.51], "Sc5": [0.38, -0.38], "Mg1": [0.06, -0.06], "Mg2": [0.05, -0.05]}, "with_spin_orbit": {"sizes_of_spin_moments_μB": {"Sc": {"from": 0.0, "to": 0.52}}}, "without_it_on_the_same_k_points": {"sizes_of_spin_moments_μB": {"Sc": {"from": 0.0, "to": 0.52}}}, "list_of_orders": [{"order": "the ground state's order (spins opposed in none of the Sc3–Sc4 pairs at 3.21 Å, none of the Sc5–Sc5 pairs at 3.26 Å, all at 4.43 Å and none of the Sc4–Sc4 pairs at 4.63 Å)", "energy_meV_per_magnetic_atom": -3.5}, {"order": "parallel spins (0.5 μB on only 9/11 of the Sc)", "energy_meV_per_magnetic_atom": -1.5}, {"order": "spins opposed in none of the Sc3–Sc4 pairs at 3.21 Å, none of the Sc5–Sc5 pairs at 3.26 Å, all at 4.43 Å and all of the Sc4–Sc4 pairs at 4.63 Å (0.5 μB on only 10/11 of the Sc)", "energy_meV_per_magnetic_atom": -0.7}, {"order": "parallel spins", "energy_meV_per_magnetic_atom": 0}]}, "ground_state": {"method": "r²SCAN", "program": "dft", "energy_above_hull_meV_per_atom": 63}, "notes_on_the_results": {"notes": ["By their coarse meshes of k-points, the list's energies can be several meV off.", "The magnetic order is undecided, since the lowest states are too close to rank with confidence. One of them has a net moment of 6.1 μB per formula unit, and the values are for another. Spins are parallel out to 3.34 Å, and opposed in all of the Sc5–Sc5 pairs at 4.43 Å and in none of the Sc1–Sc3 pairs at 4.55 Å.", "This is the lowest state found from 36 collinear starts. The list's distances and energies, per magnetic atom, are from rougher runs with fewer k-points, on the structure relaxed from parallel spins. With the full k-points, and relaxed only where that promised a gain, this state lies 1.3 meV per magnetic atom below parallel spins. Relaxing this order promised next to no gain, so its structure is the one to which the parallel start relaxed. The list leaves out further states, from +12.4 up. The atoms that count as magnetic here are 11/12 of the Sc."]}}